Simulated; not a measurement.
{"formula": "SrAg2Al10", "space_group": "Fmmm", "property": "electric field gradients and quadrupole couplings", "method": {"name": "r²SCAN", "program": "dft", "known_error": "In our tests on 74 crystals, 83 quadrupole couplings of various elements lay typically 10% from the measured ones, and within 25% four times in five, though small ones can be far off."}, "notes": ["The gradients are for atoms at rest. Vzz is the tensor's principal value of largest size. A coupling is the size of eQVzz/h, for the isotope's tabulated quadrupole moment Q (Stone, IAEA, INDC(NDS)-0833, 2021). A site's number counts its element's sites in the structure's order."], "caution": "Some of these results are doubtful; see the notes after them.", "structure": {"cell": {"a": 5.392, "b": 12.957, "c": 13.516}, "sites": [["Sr", "4a", 0, 0, 0], ["Ag", "8d", 0.25, 0, 0.25], ["Al", "8e", 0.25, 0.25, 0], ["Al", "16m", 0, 0.1131, 0.3858], ["Al", "16m", 0, 0.1803, 0.177]], "relaxed_in": "r²SCAN", "starting_structure": "a calculated one from the Alexandria database"}, "values": {"sites": {"Sr": {"Vzz_1e21_V_per_m2": -0.42, "asymmetry": 0.88, "isotope": "87Sr", "quadrupole_coupling_size_MHz": 3.08, "highest_NQR_line_MHz": 0.48}, "Ag": {"Vzz_1e21_V_per_m2": -3.97, "asymmetry": 0.53}, "Al1": {"Vzz_1e21_V_per_m2": 0.74, "asymmetry": 0.39, "Vzz_axis": "along c", "isotope": "27Al", "quadrupole_coupling_size_MHz": 2.63, "highest_NQR_line_MHz": 0.768}, "Al2": {"Vzz_1e21_V_per_m2": 1.19, "asymmetry": 0.19, "Vzz_axis": "at 73° to its shortest bond (to Ag)", "isotope": "27Al", "quadrupole_coupling_size_MHz": 4.23, "highest_NQR_line_MHz": 1.26}, "Al3": {"Vzz_1e21_V_per_m2": 1.41, "asymmetry": 0.91, "Vzz_axis": "along a", "isotope": "27Al", "quadrupole_coupling_size_MHz": 4.99, "highest_NQR_line_MHz": 1.34}}}, "ground_state": {"method": "r²SCAN", "program": "dft", "energy_above_hull_meV_per_atom": 63, "magnetic_order": "none"}, "notes_on_the_results": {"notes": ["At Al1, a coarser mesh of k-points changes the gradient by 7%.", "By Löwdin's projections, Al1's p orbital along the axis of Vzz holds 0.68 electrons, and the two across it 0.72 each on average; Al2's p orbital along the axis of Vzz holds 0.68 electrons, and the two across it 0.76 each on average; Al3's p orbital along the axis of Vzz holds 0.64 electrons, and the two across it 0.74 each on average. These counts move charge from anions to cations, so they compare only between sites with like neighbours, and to about 0.03 electron. In our tests an imbalance of under 0.2 electron followed the gradient poorly.", "At Sr and Ag, a coarser mesh of k-points may change the gradient by up to a quarter, or by 0.04 × 10²¹ V/m² where it is small.", "Where the asymmetry is near 1, Vzz's sign and axis say little."]}, "run_times": {"this_property": ["r²SCAN single point with electric field gradients, 2 runs (13 atoms): 7 s (384 k-points) and 11 s (864 k-points) on 16 vCPUs (AMD EPYC).", "r²SCAN single point (13 atoms, 384 k-points): 8 s on 16 vCPUs (AMD EPYC).", "Together these used 6.9 vCPU-minutes."]}}